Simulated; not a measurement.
{"formula": "C4H6AgN3O5", "space_group": "Pnma", "property": "spin–orbit splittings at the band edges", "method": {"name": "r²SCAN with spin–orbit coupling", "program": "dft", "known_error": "In our tests on 11 semiconductors with no atom heavier than tellurium, r²SCAN's split-off energies were typically 5% under the measured ones (in Carrier and Wei, arXiv:cond-mat/0403409), while its gaps are usually too narrow, and its spin splittings have had only one test against measurement (Sakano et al., arXiv:1205.3005)."}, "notes": ["The bands, and so the gap, were made self-consistent with spin–orbit coupling, with no atom moved.", "The crystal has an inversion, which with time reversal keeps every level twofold, so no band's spins are split.", "Coordinates of k are in the reciprocal axes of the conventional cell.", "The remaining notes are on the crystal's structure and ground state.", "r²SCAN+rVV10 puts Cu's and Ag's filled d levels too high, so such a compound's gap is typically 0.6 to 1.1 eV too narrow, and can close."], "values": {"r²SCAN_gap_without_the_coupling_eV": 2.72, "r²SCAN_gap_with_the_coupling_eV": 2.68, "valence_top_at": "zone-boundary point k = (0, 0, 0.5)", "conduction_bottom_at": "Γ", "valence_spin_splitting_meV": 0, "valence_spin_splitting_coefficient_α_eV_Å": 0, "conduction_spin_splitting_meV": 0, "conduction_spin_splitting_coefficient_α_eV_Å": 0}, "structure": {"cell": {"a": 9.543, "b": 14.534, "c": 5.227}, "sites": [["Ag", "4c", 0.0769, 0.25, 0.0021], ["C", "8d", 0.046, 0.051, 0.2802], ["C", "8d", 0.1171, 0.5369, 0.355], ["O", "4c", 0.121, 0.25, 0.5352], ["O", "4c", 0.3062, 0.25, 0.2933], ["O", "4c", 0.3279, 0.25, 0.7083], ["O", "8d", 0.0917, 0.0924, 0.0891], ["N", "4c", 0.2513, 0.25, 0.5141], ["N", "8d", 0.0629, 0.5801, 0.5842], ["H", "8d", 0.107, 0.641, 0.6378], ["H", "8d", 0.1059, 0.5841, 0.1932], ["H", "8d", 0.229, 0.5231, 0.3792]], "relaxed_in": "r²SCAN+rVV10", "starting_structure": "a measured one from the Crystallography Open Database"}, "ground_state": {"method": "r²SCAN+rVV10", "program": "dft", "energy_above_hull_meV_per_atom": 371, "magnetic_order": "none"}, "notes_on_the_results": {"notes": ["Without the coupling, neither edge is a threefold level that lies clear of the other bands, so no split-off energy is given."]}, "run_times": {"this_property": ["r²SCAN single point, 2 runs (76 atoms): 9 s (16 k-points) and 19 s (60 k-points) on 16 vCPUs (AMD EPYC).", "r²SCAN single point with band energies, 2 runs (76 atoms, 16 k-points): 11 s (bands at 8 k-points) and 27 s (bands at 37 k-points) on 16 vCPUs (AMD EPYC).", "r²SCAN+SOC single point with band energies (76 atoms, 16 k-points, with a search for the band edges over many further k-points): 36 s on 16 vCPUs (AMD EPYC).", "Together these used 27 vCPU-minutes."]}}